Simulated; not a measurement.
{"formula": "Sr2TeF2", "space_group": "I4/mmm", "property": "point defect", "of": {"defect": "Te on F's site"}, "method": {"name": "r²SCAN supercell at one k-point, searched from several starting structures in PBEsol, corrected for its size, and set against HSE06's band edges", "program": "VASP 6.6.1, with our DFT code for the band edges and the permittivity, and pydefect 0.10.1 for the correction", "known_error": "This sort of defect wasn't checked systematically, but donors' levels deeper than 0.1 eV were 0.4 eV from measured ones on average, and anion vacancies' 0.6 eV, and localised holes were up to 0.8 eV too deep; formation energies were 0.5 eV off for Schottky and Frenkel pairs, nearly all in halides, and a like calculation of neutral oxygen vacancies was 0.8 eV off."}, "notes": ["Charges from +1 to −1 were calculated, in a supercell of 60 atoms whose images lie 11.8 Å apart. There, at one mean-value k-point, away from Γ, VASP relaxed nine defect structures with PBEsol, and then, with r²SCAN, the best at each charge that the defect held. A relaxation stops, often at its first step in the second functional, once it is predicted to gain under 4 meV more in the first or 8 meV in the second, and that gain is counted. One that runs out of steps may have up to 50 meV left. The size correction (after Kumagai and Oba) uses a static permittivity of 10.7 to 11.8 by axis.", "F₂ is taken as no richer than at 1000 K and 1 bar, and all else is at 0 K.", "The remaining notes are on the crystal's structure and ground state.", "The gap in r²SCAN is typically 20 to 30% too narrow, by our tests."], "caution": "Some of these results are doubtful; see the notes after them.", "structure": {"cell": {"a": 4.161, "c": 13.18}, "sites": [["Sr", "4e", 0, 0, 0.3534], ["Te", "2a", 0, 0, 0], ["F", "4d", 0, 0.5, 0.25]], "relaxed_in": "r²SCAN", "starting_structure": "a calculated one, made by putting other elements into a structure from the Materials Project or the Crystallography Open Database and relaxing it with the learned potential PET-OMat"}, "values": {"host_band_gap_eV": 3.12, "stable_charges": [1, 0, -1], "transition_levels": [{"charges": "+1/0", "above_valence_band_eV": null, "below_conduction_band_eV": null}, {"charges": "0/-1", "above_valence_band_eV": 1.07, "below_conduction_band_eV": 2.05, "kind": "hole localised at the defect"}], "formation_energy_with_fermi_level_at_valence_band_top_eV": {"+1": 3.8, "0": 3.94, "-1": 5.01}, "formation_energy_with_fermi_level_in_mid_gap_eV": 3.45, "growth_for_these_energies": {"favours_the_defect": "most", "chemical_potentials_from_elements_at_0_K_eV": {"Te": 0.0, "F": -4.32}, "in_equilibrium_with": ["the phases into which the crystal would decompose, in its place", "elemental Te", "solid SrF₂ from the Materials Project", "solid SrTe from the Materials Project"]}, "opposite_growth": {"chemical_potentials_from_elements_at_0_K_eV": {"Te": -4.08, "F": -6.36}, "in_equilibrium_with": ["the phases into which the crystal would decompose, in its place", "elemental Sr", "solid SrF₂ from the Materials Project", "solid SrTe from the Materials Project"], "adds_to_formation_energy_eV": 2.04}, "unpaired_electrons": {"+1": 0, "0": 1, "-1": 0}, "capture_of_a_carrier": {"charge_before": 0, "captures": "electron", "zero_phonon_line_eV": 2.05, "relaxation_energy_eV": 0.78, "mean_phonon_energy_meV": 19, "huang_rhys_factor": 41.6, "classical_barrier_to_nonradiative_capture_eV": 0.51, "emission_peak_if_radiative_eV": 1.27, "emission_width_at_300_K_eV": 0.48}}, "ground_state": {"method": "r²SCAN", "program": "our DFT code", "energy_above_hull_meV_per_atom": 16, "magnetic_order": "none"}, "notes_on_the_results": {"notes": ["Aligned by the mean electrostatic potential, HSE06's valence-band top lies 0.26 eV below r²SCAN's, and its conduction-band bottom 0.06 eV above r²SCAN's, whose gap is 2.81 eV with the supercell's settings. These values leave out spin–orbit coupling, which narrows the ground state's gap by 0.04 eV. Unless it is said below, a deep level stays put while those edges move, so its depth changes by that edge's shift.", "The level (+1/0) isn't settled, since if the localised hole comes out too deep, it comes out too near the valence band. The crossing (+1/−1) doesn't depend on that, and lies 0.61 eV above the valence-band top. At the level (0/−1) the hole is localised on a pair of Te that were 4.01 Å apart. Its energy is taken from the orbital that it empties, in the distorted cell with that orbital filled, since r²SCAN would spread it out, and moves with the valence-band top from r²SCAN to HSE06.", "At a charge of −1, it has 4 Sr at 2.89 Å and 4 F at 3.18 Å, where F had 4 Sr at 2.49 Å and 4 F at 2.94 Å. At a charge of +1, it has 1 Te at 2.78 Å, 4 Sr at 2.93 to 3.28 Å and 4 F at 3.03 to 3.39 Å, where F had 4 Sr at 2.49 Å and 4 F at 2.94 Å, and lies 0.8 Å off the site, and 2 Sr atoms have moved 0.7 Å away from the defect's site. At a charge of 0 the defect has the localised hole. It is shared by two Te, which close from 4.01 to 3.31 Å and hold 44% and 34% of its orbital.", "These energies put the crystal 16 meV per atom above its competing phases of other formulas, which is within the functional's error, so it is taken as level with them, which narrows the chemical potentials' range or fixes them.", "At a charge of 0 the defect can capture an electron from the conduction-band bottom, which frees 2.05 eV. The atoms then move, by 9.3 amu^½ Å in mass-weighted distance, and give 0.78 eV to phonons, so the emission peaks at 1.27 eV. Of that relaxation, 0.21 eV is the correction for the cell's size, mostly for the ions' polarisation beyond it. The motion and its forces are only those within the cell. By the forces that set off that motion, the phonons' mean energy is 19 meV, and so the Huang–Rhys factor is 42. That makes the band 0.29 eV wide at half its height in the cold, and 0.48 eV at 300 K. The two states' parabolas cross 0.51 eV up, which is the classical barrier to capture without light. Any error in HSE06's gap passes into these energies. Stiff modes rule the phonons' mean energy, so the Huang–Rhys factor is a lower bound. In our tests in GaN, this method's emission peaks were 0.15 to 0.9 eV too low.", "These numbers aren't settled, and are only for information. Counted from the valence-band top, the runs put the level (+1/0) at 0.14 eV.", "Only the nearest neighbours are listed, so longer bonds may be left out. HSE06 often makes so wide a gap too narrow, by a few tenths of an eV or, in the widest, by over 2 eV, so levels may lie further from one edge or both than is given, and one just inside the true gap may be missed. The edges' error also passes into the formation energies of charged states, and of those with a shallow or localised carrier."]}, "run_times": {"this_property": ["Our DFT code, r²SCAN single point (5 atoms, 72 k-points): 5 s on 4 vCPUs (Intel Xeon).", "Our DFT code, HSE06 single point (5 atoms, 72 k-points): 7 s on 16 vCPUs (AMD EPYC).", "Our DFT code, r²SCAN single point with band energies (5 atoms, 147 k-points, bands at 4 k-points): 6 s on 4 vCPUs (Intel Xeon).", "Our DFT code, r²SCAN DFPT Γ-point phonons, permittivity and Born charges with their ground state (5 atoms, 72 k-points, 243-point k-mesh for the density and further k-points of its own for the field's response): 68 s on 4 vCPUs (Intel Xeon).", "pydefect, finite-size charge corrections, 13 runs: 2 to 3 s each on 4 vCPUs (AMD EPYC), summing to 31 s.", "Its runs, timed or not, include those on the perfect crystal, and any on an element, but not those behind its hull of competing phases."]}}